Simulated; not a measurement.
{"series": "Binding of C₃H₃N₂⁻, to give Ag(I) with n × pyrazole, at a net charge of +1 − n", "what_changes": "the number of ligands, n", "about": "These values are gathered from the members' own records, and the series may have further members that aren't given here. A pair of members is compared in the methods that have both. The methods disagree on it if two put it in opposite orders, each by more than any stated margin, and it's otherwise too close to tell if one is within that margin. Signs are counted likewise. A percentage is null where the mean size is within the margin. Agreement between methods doesn't show that they're right.", "quantities": [{"quantity": "log₁₀ K of binding, with 12 outer waters", "methods_and_checks": ["Single points in def2-TZVPD and SMD water, with any CCSD(T) in a local approximation (DLPNO) and near its basis limit, on B3LYP-D4's structures and vibrations of the lowest forms that a learned potential proposed, at 25 °C. Any CCSD(T) has ωB97M-V's outer waters. All methods share their arrangements, which scatter by about 6 kJ/mol a solute, so small differences between members may be chance. Against 553 binding constants that were measured, or follow from measured constants, ωB97M-V's values with 12 outer waters were 2.5 powers of ten off on average (50% of their mean size), with a mean error of +1.8. The other methods' average misses were: PBE0-D3(BJ) 3.3, r²SCAN-D4 2.9, CCSD(T) 2.5 (on 131). Between like-charged cases that differ only in the ion or the ligand, the 2741 changes were off by 67% of their measured mean size, and 92% of the 1754 of a power of ten or more had the right sign. Within one oxidation state, the 2708 changes were off by 67% of their measured mean size, and 92% of the 1736 of a power of ten or more had the right sign. The check of ωB97M-V, whose marks were 2 powers of ten, 50% and 85%, was missed."], "members": [{"member": "n = 1", "note": "[Ag(H₂O)₄]⁺ + C₃H₃N₂⁻ ⇌ [Ag(C₃H₄N₂)(OH)] + 3 H₂O. Its record lists a doubt.", "ωB97M-V": 6.0, "PBE0-D3(BJ)": 8.7, "r²SCAN-D4": 8.2}, {"member": "n = 2", "note": "[Ag(C₃H₄N₂)(OH)] + C₃H₃N₂⁻ ⇌ [Ag(C₃H₃N₂)₂]⁻ + H₂O.", "ωB97M-V": 6.3, "PBE0-D3(BJ)": 5.7, "r²SCAN-D4": 5.3, "CCSD(T)": 7.2}], "agreement": {"margin": 0.5, "all methods": {"on_each_member's_sign": {"agree": 2, "disagree": 0}, "on_each_pair's_order": {"agree": 0, "disagree": 0, "too_close_to_tell": 1}}, "PBE0-D3(BJ) against ωB97M-V": {"on_each_member's_sign": {"agree": 2, "disagree": 0}, "on_each_pair's_order": {"agree": 0, "disagree": 0, "too_close_to_tell": 1}, "mean_difference": 1.05, "mean_absolute_difference_as_percent_of_the_mean_size": 26.8, "mean_absolute_difference_in_changes_between_members_as_percent_of_their_mean_size": null}, "r²SCAN-D4 against ωB97M-V": {"on_each_member's_sign": {"agree": 2, "disagree": 0}, "on_each_pair's_order": {"agree": 0, "disagree": 0, "too_close_to_tell": 1}, "mean_difference": 0.6, "mean_absolute_difference_as_percent_of_the_mean_size": 26.0, "mean_absolute_difference_in_changes_between_members_as_percent_of_their_mean_size": null}}}, {"quantity": "log₁₀ K of binding, with no outer waters", "methods_and_checks": ["Single points in def2-TZVPD and SMD water, with any CCSD(T) in a local approximation (DLPNO) and near its basis limit, on B3LYP-D4's structures and vibrations of the lowest forms that a learned potential proposed, at 25 °C. Each species' form was chosen by ωB97M-V, allowing for outer waters, and so needn't be its lowest without them, or in another method. Against 553 binding constants that were measured, or follow from measured constants, ωB97M-V's values with no outer waters were 9.3 powers of ten off on average (185% of their mean size), with a mean error of +9.3. The other methods' average misses were: PBE0-D3(BJ) 10.0, r²SCAN-D4 10.1, LC-ωPBE-D3(BJ) 10.4, CCSD(T) 9.1 (on 188). Between like-charged cases that differ only in the ion or the ligand, the 2741 changes were off by 121% of their measured mean size, and 93% of the 1754 of a power of ten or more had the right sign. Within one oxidation state, the 2708 changes were off by 120% of their measured mean size, and 93% of the 1736 of a power of ten or more had the right sign. The check of ωB97M-V, whose marks were 2 powers of ten, 50% and 85%, was missed."], "members": [{"member": "n = 1", "note": "[Ag(H₂O)₅]⁺ + C₃H₃N₂⁻ ⇌ [Ag(C₃H₄N₂)(OH)] + 4 H₂O. Its record lists a doubt.", "ωB97M-V": 14.0, "PBE0-D3(BJ)": 17.2, "r²SCAN-D4": 16.9, "LC-ωPBE-D3(BJ)": 18.2, "CCSD(T)": 17.3}, {"member": "n = 2", "note": "[Ag(C₃H₄N₂)(OH)] + C₃H₃N₂⁻ ⇌ [Ag(C₃H₃N₂)₂]⁻ + H₂O.", "ωB97M-V": 9.9, "PBE0-D3(BJ)": 10.4, "r²SCAN-D4": 10.3, "LC-ωPBE-D3(BJ)": 9.9, "CCSD(T)": 10.8}], "agreement": {"margin": 0.5, "all methods": {"on_each_member's_sign": {"agree": 2, "disagree": 0}, "on_each_pair's_order": {"agree": 1, "disagree": 0}}, "PBE0-D3(BJ) against ωB97M-V": {"on_each_member's_sign": {"agree": 2, "disagree": 0}, "on_each_pair's_order": {"agree": 1, "disagree": 0}, "mean_difference": 1.85, "mean_absolute_difference_as_percent_of_the_mean_size": 15.5, "mean_absolute_difference_in_changes_between_members_as_percent_of_their_mean_size": 65.9}, "r²SCAN-D4 against ωB97M-V": {"on_each_member's_sign": {"agree": 2, "disagree": 0}, "on_each_pair's_order": {"agree": 1, "disagree": 0}, "mean_difference": 1.65, "mean_absolute_difference_as_percent_of_the_mean_size": 13.8, "mean_absolute_difference_in_changes_between_members_as_percent_of_their_mean_size": 61.0}, "LC-ωPBE-D3(BJ) against ωB97M-V": {"on_each_member's_sign": {"agree": 2, "disagree": 0}, "on_each_pair's_order": {"agree": 1, "disagree": 0}, "mean_difference": 2.1, "mean_absolute_difference_as_percent_of_the_mean_size": 17.6, "mean_absolute_difference_in_changes_between_members_as_percent_of_their_mean_size": 102.4}, "CCSD(T) against ωB97M-V": {"on_each_member's_sign": {"agree": 2, "disagree": 0}, "on_each_pair's_order": {"agree": 1, "disagree": 0}, "mean_difference": 2.1, "mean_absolute_difference_as_percent_of_the_mean_size": 17.6, "mean_absolute_difference_in_changes_between_members_as_percent_of_their_mean_size": 58.5}}}, {"quantity": "the product's shortest bond from the centre to that ligand, in Å", "methods_and_checks": ["B3LYP-D4 in C-PCM water, with no outer waters. Each species' form was chosen by ωB97M-V, allowing for outer waters, and so needn't be its lowest without them, or in another method."], "members": [{"member": "n = 1", "note": "In [Ag(C₃H₄N₂)(OH)].", "B3LYP-D4": 2.099}, {"member": "n = 2", "note": "In [Ag(C₃H₃N₂)₂]⁻.", "B3LYP-D4": 2.074}]}]}